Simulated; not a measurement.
{"formula": "TaMo3", "space_group": "Imma", "property": "optical response and colour of a metal", "method": {"name": "r²SCAN", "program": "dft", "known_error": "In our tests on 21 metals, its reflectance near 633 nm missed the measured one by 4 percentage points in the median, but by 19 to 28 in copper, TiN and AuAl₂, and in an earlier test by 38 in VN."}, "notes": ["The spectrum is that of independent particles, without local fields or spin–orbit coupling. The free electrons' damping isn't calculated, but taken as 0.1 eV. The transitions between bands are smeared by 0.1 eV, and their lifetimes, which would smooth peaks and dips, are left out.", "A reflectance is a flat surface's at normal incidence, and the colour is that of its mirror reflection in daylight. They and ε are means over polarisations. The film is free-standing and has that mean ε, and the sunlight is AM1.5G. The sphere is far smaller than the wavelength, and a value for a range is a mean over photon energy.", "The lowest plasmon is taken as the first energy at which ε₁ rises through zero with an ε₂ under 2, or under 5 if that zero is sharp. The strongest peak of energy loss can lie far higher. Over 8 eV ε₁ often grazes zero, so the plasmon can be many eV wide, and another zero could have counted. Its energy hasn't been tested against measurement."], "structure": {"cell": {"a": 3.18, "b": 4.5, "c": 18.056}, "sites": [["Ta", "4e", 0, 0.25, 0.0626], ["Mo", "4e", 0, 0.25, 0.3093], ["Mo", "4e", 0, 0.25, 0.5658], ["Mo", "4e", 0, 0.25, 0.8126]], "relaxed_in": "r²SCAN", "starting_structure": "a calculated one from the Alexandria database"}, "values": {"unscreened_plasma_energy_of_free_electrons_eV": 6.5, "least_unscreened_plasma_energy_over_polarisations_eV": 5.58, "polarisation_of_plasmon_and_onset": "along b", "lowest_plasmon_eV": 11.1, "interband_onset_eV": null, "reflectance_percent": {"450 nm": 58, "550 nm": 58, "633 nm": 60, "650 nm": 61}, "permittivity_at_633_nm": {"ε1": -2.1, "ε2": 28}, "interband_ε2": {"0.5 eV": 69, "0.75 eV": 51, "1 eV": 38, "1.25 eV": 39, "1.5 eV": 36, "2 eV": 27, "3 eV": 22, "5 eV": 20}, "plasmonic_quality_−ε1/ε2_at_633_nm": 0.08, "colour_CIELAB": {"L*": 81, "a*": 1, "b*": 1, "C*": 1}, "sunlight_absorbed_by_an_opaque_piece_percent": 35, "daylight_through_a_10_nm_film_percent": 16, "width_of_hyperbolic_range_eV": 0.0, "absorption_of_a_small_sphere_in_water_um2_per_um3": {"400 to 700 nm": 10, "700 to 1350 nm": 3.7}, "mean_interband_ε2_from_800_to_2500_nm": 45}, "ground_state": {"method": "r²SCAN", "program": "dft", "energy_above_hull_meV_per_atom": 1, "magnetic_order": "none"}, "notes_on_the_results": {"notes": ["The free electrons' plasma energy is 6.50 eV (6.7 along a, 7.1 along b and 5.6 along c). The plasmon is given for light polarised along b, where the crystal conducts best. That polarisation's ε₁ first rises through zero at 2.01 eV, but with an ε₂ of 27 that is too damped to count as a plasmon. The lowest zero that is sharp, or has little loss, is the plasmon at 11.10 eV.", "For light polarised along b, the ε₂ of the transitions between bands is already over 1 at 0.3 eV, the lowest energy that is looked at, so no onset is given. A clear window, in which it stays under 1 just above the plasmon, is looked for only where the plasmon lies under 5 eV.", "At 633 nm, depending on the polarisation, it reflects 62% along a, 59% along b and 61% along c, a contrast of 3 points.", "The absorption of a small sphere of it in water has no strong, clear peak between 0.5 and 5 eV, but rises to 26 μm² per μm³ by 5 eV. The sphere's plasmon needs ε₁ near −3.5 and a small ε₂.", "From 2.84 eV to 3.42 eV, ε₁ is negative for one polarisation and positive for another, and that is the widest of several such stretches. But to count as hyperbolic it has to be larger in size than ε₂ in both, and no such range is 0.05 eV wide. Within that stretch it comes nearest at 3.08 eV, where ε is −1.0 + 22i along a, 0.67 + 22i along b and 1.2 + 21i along c."]}, "run_times": {"this_property": ["r²SCAN single point with independent-particle optics (8 atoms, 512 k-points, 137 bands, k·p interpolation between the k-points): 4.2 min on 4 vCPUs (Intel Xeon)."]}}